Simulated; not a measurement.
{"series": "Ions by the loss of X from Ge(OSiMe3)X3, in the gas", "what_changes": "the ligand X", "about": "These values are gathered from the members' own records, and the series may have further members that aren't given here. A pair of members is compared in the methods that have both. The methods disagree on it if two put it in opposite orders, each by more than any stated margin, and it's otherwise too close to tell if one is within that margin. Signs are counted likewise. A percentage is null where the mean size is within the margin. Agreement between methods doesn't show that they're right.", "quantities": [{"quantity": "the threshold at 0 K of dissociative attachment, with the electron on what is lost, in eV", "methods_and_checks": ["A threshold is the least energy that an electron has to bring for the parts at rest, with no barrier or resonance calculated, and a negative one means that the step gives out energy. Single points in PySCF, in a triple-zeta basis with diffuse functions (quadruple zeta for CCSD(T)), on ωB97X-D3(BJ) structures, with a shared spin–orbit shift and, unless the value is vertical, zero-point energy. A member may never have been made. Each ion has the lowest form that any start reached. Other isomers weren't searched for, and may lie lower. Thresholds of attachment aren't checked against measurements."], "members": [{"member": "e⁻ + GeH3(OSiMe3) → GeH2(OSiMe3) + H⁻ (X = H)", "ωB97M-V": 2.73, "PBE0-D3(BJ)": 2.8, "r²SCAN-D4": 2.71, "B2GP-PLYP-D3(BJ)": 2.95, "CCSD(T)": 2.85}, {"member": "e⁻ + GeMe3(OSiMe3) → GeMe2(OSiMe3) + CH3⁻ (X = Me)", "ωB97M-V": 3.39, "PBE0-D3(BJ)": 3.42, "r²SCAN-D4": 3.28, "B2GP-PLYP-D3(BJ)": 3.45}, {"member": "e⁻ + GeCl3(OSiMe3) → GeCl2(OSiMe3) + Cl⁻ (X = Cl)", "ωB97M-V": 0.32, "PBE0-D3(BJ)": 0.32, "r²SCAN-D4": 0.24, "B2GP-PLYP-D3(BJ)": 0.38}], "agreement": {"margin": 0.05, "all methods": {"on_each_member's_sign": {"agree": 3, "disagree": 0}, "on_each_pair's_order": {"agree": 3, "disagree": 0}}, "PBE0-D3(BJ) against ωB97M-V": {"on_each_member's_sign": {"agree": 3, "disagree": 0}, "on_each_pair's_order": {"agree": 3, "disagree": 0}, "mean_difference": 0.0333, "mean_absolute_difference_as_percent_of_the_mean_size": 1.6, "mean_absolute_difference_in_changes_between_members_as_percent_of_their_mean_size": 2.3}, "r²SCAN-D4 against ωB97M-V": {"on_each_member's_sign": {"agree": 3, "disagree": 0}, "on_each_pair's_order": {"agree": 3, "disagree": 0}, "mean_difference": -0.07, "mean_absolute_difference_as_percent_of_the_mean_size": 3.3, "mean_absolute_difference_in_changes_between_members_as_percent_of_their_mean_size": 2.9}, "B2GP-PLYP-D3(BJ) against ωB97M-V": {"on_each_member's_sign": {"agree": 3, "disagree": 0}, "on_each_pair's_order": {"agree": 3, "disagree": 0}, "mean_difference": 0.113, "mean_absolute_difference_as_percent_of_the_mean_size": 5.3, "mean_absolute_difference_in_changes_between_members_as_percent_of_their_mean_size": 5.2}}}, {"quantity": "the threshold at 0 K of dissociative ionisation, in eV", "methods_and_checks": ["A threshold is the least energy that an electron has to bring for the parts at rest, with no barrier or resonance calculated, and a negative one means that the step gives out energy. Single points in PySCF, in a triple-zeta basis with diffuse functions (quadruple zeta for CCSD(T)), on ωB97X-D3(BJ) structures, with a shared spin–orbit shift and, unless the value is vertical, zero-point energy. A member may never have been made. Each ion has the lowest form that any start reached. Other isomers weren't searched for, and may lie lower. The check that follows covers only the members that are marked as within it. On 16 measured thresholds of dissociative ionisation (of halomethanes, three hydrides and three carbonyls), ωB97M-V is off by a mean of 0.25 eV (2.1%), which passes the limit of 3% that was set beforehand, as do its trends."], "members": [{"member": "e⁻ + GeH3(OSiMe3) → GeH2(OSiMe3)⁺ + H + 2 e⁻ (X = H)", "ωB97M-V": 10.48, "PBE0-D3(BJ)": 10.41, "r²SCAN-D4": 10.5, "B2GP-PLYP-D3(BJ)": 10.42, "CCSD(T)": 10.58}, {"member": "e⁻ + GeMe3(OSiMe3) → GeMe2(OSiMe3)⁺ + CH3 + 2 e⁻ (X = Me)", "ωB97M-V": 9.6, "PBE0-D3(BJ)": 9.5, "r²SCAN-D4": 9.4, "B2GP-PLYP-D3(BJ)": 9.54}, {"member": "e⁻ + GeCl3(OSiMe3) → GeCl2(OSiMe3)⁺ + Cl + 2 e⁻ (X = Cl)", "ωB97M-V": 11.65, "PBE0-D3(BJ)": 11.59, "r²SCAN-D4": 11.63, "B2GP-PLYP-D3(BJ)": 11.59}], "agreement": {"margin": 0.05, "all methods": {"on_each_member's_sign": {"agree": 3, "disagree": 0}, "on_each_pair's_order": {"agree": 3, "disagree": 0}}, "PBE0-D3(BJ) against ωB97M-V": {"on_each_member's_sign": {"agree": 3, "disagree": 0}, "on_each_pair's_order": {"agree": 3, "disagree": 0}, "mean_difference": -0.0767, "mean_absolute_difference_as_percent_of_the_mean_size": 0.7, "mean_absolute_difference_in_changes_between_members_as_percent_of_their_mean_size": 2.0}, "r²SCAN-D4 against ωB97M-V": {"on_each_member's_sign": {"agree": 3, "disagree": 0}, "on_each_pair's_order": {"agree": 3, "disagree": 0}, "mean_difference": -0.0667, "mean_absolute_difference_as_percent_of_the_mean_size": 0.8, "mean_absolute_difference_in_changes_between_members_as_percent_of_their_mean_size": 10.7}, "B2GP-PLYP-D3(BJ) against ωB97M-V": {"on_each_member's_sign": {"agree": 3, "disagree": 0}, "on_each_pair's_order": {"agree": 3, "disagree": 0}, "mean_difference": -0.06, "mean_absolute_difference_as_percent_of_the_mean_size": 0.6, "mean_absolute_difference_in_changes_between_members_as_percent_of_their_mean_size": 0.0}}}, {"quantity": "the threshold at 0 K of dissociative attachment, with the electron on what remains, in eV", "methods_and_checks": ["A threshold is the least energy that an electron has to bring for the parts at rest, with no barrier or resonance calculated, and a negative one means that the step gives out energy. Single points in PySCF, in a triple-zeta basis with diffuse functions (quadruple zeta for CCSD(T)), on ωB97X-D3(BJ) structures, with a shared spin–orbit shift and, unless the value is vertical, zero-point energy. A member may never have been made. Each ion has the lowest form that any start reached. Other isomers weren't searched for, and may lie lower. Thresholds of attachment aren't checked against measurements."], "members": [{"member": "e⁻ + GeH3(OSiMe3) → GeH2(OSiMe3)⁻ + H (X = H)", "ωB97M-V": 1.49, "PBE0-D3(BJ)": 1.5, "r²SCAN-D4": 1.5, "B2GP-PLYP-D3(BJ)": 1.58, "CCSD(T)": 1.57}, {"member": "e⁻ + GeMe3(OSiMe3) → GeMe2(OSiMe3)⁻ + CH3 (X = Me)", "ωB97M-V": 1.71, "PBE0-D3(BJ)": 1.76, "r²SCAN-D4": 1.54, "B2GP-PLYP-D3(BJ)": 1.74}, {"member": "e⁻ + GeCl3(OSiMe3) → GeCl2(OSiMe3)⁻ + Cl (X = Cl)", "ωB97M-V": 0.24, "PBE0-D3(BJ)": 0.36, "r²SCAN-D4": 0.35, "B2GP-PLYP-D3(BJ)": 0.32}], "agreement": {"margin": 0.05, "all methods": {"on_each_member's_sign": {"agree": 3, "disagree": 0}, "on_each_pair's_order": {"agree": 2, "disagree": 0, "too_close_to_tell": 1}}, "PBE0-D3(BJ) against ωB97M-V": {"on_each_member's_sign": {"agree": 3, "disagree": 0}, "on_each_pair's_order": {"agree": 3, "disagree": 0}, "mean_difference": 0.06, "mean_absolute_difference_as_percent_of_the_mean_size": 5.2, "mean_absolute_difference_in_changes_between_members_as_percent_of_their_mean_size": 7.5}, "r²SCAN-D4 against ωB97M-V": {"on_each_member's_sign": {"agree": 3, "disagree": 0}, "on_each_pair's_order": {"agree": 2, "disagree": 0, "too_close_to_tell": 1}, "mean_difference": -0.0167, "mean_absolute_difference_as_percent_of_the_mean_size": 8.4, "mean_absolute_difference_in_changes_between_members_as_percent_of_their_mean_size": 19.0}, "B2GP-PLYP-D3(BJ) against ωB97M-V": {"on_each_member's_sign": {"agree": 3, "disagree": 0}, "on_each_pair's_order": {"agree": 3, "disagree": 0}, "mean_difference": 0.0667, "mean_absolute_difference_as_percent_of_the_mean_size": 5.8, "mean_absolute_difference_in_changes_between_members_as_percent_of_their_mean_size": 4.1}}}]}